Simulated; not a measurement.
{"formula": "Ti2NbZn", "space_group": "P4/mmm", "property": "optical response and colour of a metal", "method": {"name": "r²SCAN", "program": "dft", "known_error": "In our tests on 21 metals, its reflectance near 633 nm missed the measured one by 4 percentage points in the median, but by 19 to 28 in copper, TiN and AuAl₂, and in an earlier test by 38 in VN."}, "notes": ["The spectrum is that of independent particles, without local fields or spin–orbit coupling. The free electrons' damping isn't calculated, but taken as 0.1 eV. The transitions between bands are smeared by 0.1 eV, and their lifetimes, which would smooth peaks and dips, are left out.", "A reflectance is a flat surface's at normal incidence, and the colour is that of its mirror reflection in daylight. They and ε are means over polarisations. The film is free-standing and has that mean ε, and the sunlight is AM1.5G. The sphere is far smaller than the wavelength, and a value for a range is a mean over photon energy. The dip is the lowest clear local minimum from 390 to 750 nm, and its place is only rough.", "These are the figures of the magnetic order that is given, and can change much with that order. The plasma energy and colour can be far off if the moments are false.", "The lowest plasmon is taken as the first energy at which ε₁ rises through zero with an ε₂ under 2, or under 5 if that zero is sharp. The strongest peak of energy loss can lie far higher. Over 8 eV ε₁ often grazes zero, so the plasmon can be many eV wide, and another zero could have counted. Its energy hasn't been tested against measurement.", "The remaining notes are on the crystal's structure and ground state.", "r²SCAN can give a metal moments that are too large, or that the real one lacks, and can choose the wrong order."], "structure": {"cell": {"a": 3.305, "c": 6.146}, "sites": [["Ti", "2g", 0, 0, 0.2509], ["Nb", "1c", 0.5, 0.5, 0], ["Zn", "1d", 0.5, 0.5, 0.5]], "relaxed_in": "r²SCAN", "starting_structure": "a calculated one from the Alexandria database"}, "values": {"unscreened_plasma_energy_of_free_electrons_eV": 3.26, "least_unscreened_plasma_energy_over_polarisations_eV": 1.8, "polarisation_of_plasmon_and_onset": "across c", "lowest_plasmon_eV": 17.79, "interband_onset_eV": null, "reflectance_percent": {"450 nm": 57, "550 nm": 56, "633 nm": 53, "650 nm": 52}, "permittivity_at_633_nm": {"ε1": 5.8, "ε2": 23}, "dip_in_reflectance": {"wavelength_nm": 660, "reflectance_percent": 52}, "interband_ε2": {"0.5 eV": 57, "0.75 eV": 52, "1 eV": 49, "1.25 eV": 27, "1.5 eV": 22, "2 eV": 23, "3 eV": 14, "5 eV": 9.5}, "colour_CIELAB": {"L*": 79, "a*": -3, "b*": -1, "C*": 3}, "sunlight_absorbed_by_an_opaque_piece_percent": 42, "daylight_through_a_10_nm_film_percent": 18, "width_of_hyperbolic_range_eV": 0.0, "absorption_of_a_small_sphere_in_water_um2_per_um3": {"400 to 700 nm": 13, "700 to 1350 nm": 5.0}, "mean_interband_ε2_from_800_to_2500_nm": 41}, "ground_state": {"method": "r²SCAN", "program": "dft", "energy_above_hull_meV_per_atom": 25, "magnetic_order": "antiferromagnetic"}, "notes_on_the_results": {"notes": ["The free electrons' plasma energy is 3.26 eV (3.8 across c and 1.8 along c). The plasmon is given for light polarised across c, where the crystal conducts best. That polarisation's ε₁ first rises through zero at 0.62 eV, but with an ε₂ of 51 that is too damped to count as a plasmon. The lowest zero that is sharp, or has little loss, is the plasmon at 17.79 eV.", "For light polarised across c, the ε₂ of the transitions between bands is already over 1 at 0.3 eV, the lowest energy that is looked at, so no onset is given. A clear window, in which it stays under 1 just above the plasmon, is looked for only where the plasmon lies under 5 eV.", "At 633 nm, depending on the polarisation, it reflects 54% across c and 50% along c, a contrast of 4 points.", "The absorption of a small sphere of it in water has no strong, clear peak between 0.5 and 5 eV, but rises to 54 μm² per μm³ by 5 eV. The sphere's plasmon needs ε₁ near −3.5 and a small ε₂.", "From 0.3 eV, the lowest energy that is looked at, to 0.62 eV, ε₁ is negative for one polarisation and positive for another, and that is the widest of several such stretches. But to count as hyperbolic it has to be larger in size than ε₂ in both, and no such range is 0.05 eV wide. Within that stretch it comes nearest at 0.30 eV, where ε is −93 + 108i across c and 60 + 129i along c."]}, "run_times": {"this_property": ["r²SCAN single point with independent-particle optics (8 atoms, 800 k-points, 400-point k-mesh for the optics, 121 bands, k·p interpolation between the k-points, spin-polarised): 2.4 min on 4 vCPUs (AMD EPYC)."]}}